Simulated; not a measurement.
{"series": "a molecule that takes the H off one passivated site (at H160, a dangling bond on Ga, backed by three N) in a stack of Si₃N₄ on the polar faces of Al₀.₂₅Ga₀.₇₅N, by the molecule", "what_changes": "the molecule", "about": "These values are gathered from the members' own records, and the series may have further members that aren't given here. A pair of members is compared in the methods that have both. The methods disagree on it if two put it in opposite orders, each by more than any stated margin, and it's otherwise too close to tell if one is within that margin. Signs are counted likewise. A percentage is null where the mean size is within the margin. Agreement between methods doesn't show that they're right.", "quantities": [{"quantity": "the barrier from the start, in eV", "methods_and_checks": [{"for": ["HF"], "about": "Plane-wave PAW DFT, with waves that fade out about a cutoff of 510 eV and end at 561, the one k-point (¼, ¼, ¼) and 0.01 eV of Gaussian smearing. A learned potential proposed each route, and r²SCAN and HSE06 each relaxed its ends and its elastic band, unless a member's note says otherwise. The other hybrids are single points on HSE06's path, and the other functionals on r²SCAN's. Each member has its own lowest route, so the partner atoms can differ, as well as what the series changes. A route has a start and an end. Each is this route's own local minimum, with the reactants or the products side by side, and their lowest form can lie well under it. A site alone was relaxed once from the clean stack's structure, with no search for lower forms. Against 10 measured activation energies of H₂'s reaction with dangling bonds and of the H's loss, with zero-point terms, HSE06 was 0.35 eV off on average (16% of their size). That missed our marks, but beat predicting no change between like cases. The others' mean misses were: HISS 0.36 eV (17%), r²SCAN 0.39 eV (18%). At the Si and Ge of a channel, its barriers counted from H₂ in the gas were on average 0.33 eV too low (21%), and its energies to free an H atom 0.48 eV too high (18%). Some of the measured barriers count from H₂ dissolved in the oxide, which could move that first error by 0.1 eV (6%) either way. Those are all in Si, SiGe, SiC or SiO₂, and no other material's, passivant's or step's energy was checked."}, {"for": ["H₂"], "about": "Plane-wave PAW DFT, with waves that fade out about a cutoff of 510 eV and end at 561, the one k-point (¼, ¼, ¼) and 0.01 eV of Gaussian smearing. A learned potential proposed each route, and r²SCAN and HSE06 each relaxed its ends and its elastic band, unless a member's note says otherwise. The other hybrids are single points on HSE06's path, and the other functionals on r²SCAN's. Each member has its own lowest route, so the partner atoms can differ, as well as what the series changes. A route has a start and an end. Each is this route's own local minimum, with the reactants or the products side by side, and their lowest form can lie well under it. Against 10 measured activation energies of H₂'s reaction with dangling bonds and of the H's loss, with zero-point terms, HSE06 was 0.35 eV off on average (16% of their size). That missed our marks, but beat predicting no change between like cases. The others' mean misses were: HISS 0.36 eV (17%), r²SCAN 0.39 eV (18%). At the Si and Ge of a channel, its barriers counted from H₂ in the gas were on average 0.33 eV too low (21%), and its energies to free an H atom 0.48 eV too high (18%). Some of the measured barriers count from H₂ dissolved in the oxide, which could move that first error by 0.1 eV (6%) either way. Those are all in Si, SiGe, SiC or SiO₂, and no other material's, passivant's or step's energy was checked."}], "members": [{"member": "HF", "note": "In HSE06 and r²SCAN the step between the relaxed ends differs from its name, as Si201–F294 also forms. In HSE06 and r²SCAN the start reacted as it relaxed, so it was relaxed again with Ga137–F294 and H293–H295 held apart, at about a learned potential's distance. It is no minimum, and energies that count from it depend on that distance. In HSE06 and r²SCAN the program warned that the band's barrier is doubtful. In HSE06 and r²SCAN no point of the path is higher than its start, which stands for the top.", "HSE06": 0.0, "HISS": 0.0, "r²SCAN": 0.0, "r²SCAN+rVV10": 0.0, "RPBE": 0.0}, {"member": "H₂", "note": "In HSE06 and r²SCAN the step between the relaxed ends differs from its name, as Si201–H293 also breaks and Si201–H294 also forms.", "HSE06": 0.91, "HISS": 0.82, "r²SCAN": 0.95, "r²SCAN+rVV10": 0.97, "RPBE": 1.04}], "agreement": {"margin": 0.05, "all methods": {"on_each_member's_sign": {"agree": 1, "disagree": 0, "too_close_to_tell": 1}, "on_each_pair's_order": {"agree": 1, "disagree": 0}}, "HISS against HSE06": {"on_each_member's_sign": {"agree": 1, "disagree": 0, "too_close_to_tell": 1}, "on_each_pair's_order": {"agree": 1, "disagree": 0}, "mean_difference": -0.045, "mean_absolute_difference_as_percent_of_the_mean_size": 9.9, "mean_absolute_difference_in_changes_between_members_as_percent_of_their_mean_size": 9.9}, "r²SCAN against HSE06": {"on_each_member's_sign": {"agree": 1, "disagree": 0, "too_close_to_tell": 1}, "on_each_pair's_order": {"agree": 1, "disagree": 0}, "mean_difference": 0.02, "mean_absolute_difference_as_percent_of_the_mean_size": 4.4, "mean_absolute_difference_in_changes_between_members_as_percent_of_their_mean_size": 4.4}, "r²SCAN+rVV10 against HSE06": {"on_each_member's_sign": {"agree": 1, "disagree": 0, "too_close_to_tell": 1}, "on_each_pair's_order": {"agree": 1, "disagree": 0}, "mean_difference": 0.03, "mean_absolute_difference_as_percent_of_the_mean_size": 6.6, "mean_absolute_difference_in_changes_between_members_as_percent_of_their_mean_size": 6.6}, "RPBE against HSE06": {"on_each_member's_sign": {"agree": 1, "disagree": 0, "too_close_to_tell": 1}, "on_each_pair's_order": {"agree": 1, "disagree": 0}, "mean_difference": 0.065, "mean_absolute_difference_as_percent_of_the_mean_size": 14.3, "mean_absolute_difference_in_changes_between_members_as_percent_of_their_mean_size": 14.3}}}, {"quantity": "the reverse barrier, in eV", "methods_and_checks": [{"for": ["HF"], "about": "Plane-wave PAW DFT, with waves that fade out about a cutoff of 510 eV and end at 561, the one k-point (¼, ¼, ¼) and 0.01 eV of Gaussian smearing. A learned potential proposed each route, and r²SCAN and HSE06 each relaxed its ends and its elastic band, unless a member's note says otherwise. The other hybrids are single points on HSE06's path, and the other functionals on r²SCAN's. Each member has its own lowest route, so the partner atoms can differ, as well as what the series changes. A route has a start and an end. Each is this route's own local minimum, with the reactants or the products side by side, and their lowest form can lie well under it. A site alone was relaxed once from the clean stack's structure, with no search for lower forms. Against 10 measured activation energies of H₂'s reaction with dangling bonds and of the H's loss, with zero-point terms, HSE06 was 0.35 eV off on average (16% of their size). That missed our marks, but beat predicting no change between like cases. The others' mean misses were: HISS 0.36 eV (17%), r²SCAN 0.39 eV (18%). At the Si and Ge of a channel, its barriers counted from H₂ in the gas were on average 0.33 eV too low (21%), and its energies to free an H atom 0.48 eV too high (18%). Some of the measured barriers count from H₂ dissolved in the oxide, which could move that first error by 0.1 eV (6%) either way. Those are all in Si, SiGe, SiC or SiO₂, and no other material's, passivant's or step's energy was checked."}, {"for": ["H₂"], "about": "Plane-wave PAW DFT, with waves that fade out about a cutoff of 510 eV and end at 561, the one k-point (¼, ¼, ¼) and 0.01 eV of Gaussian smearing. A learned potential proposed each route, and r²SCAN and HSE06 each relaxed its ends and its elastic band, unless a member's note says otherwise. The other hybrids are single points on HSE06's path, and the other functionals on r²SCAN's. Each member has its own lowest route, so the partner atoms can differ, as well as what the series changes. A route has a start and an end. Each is this route's own local minimum, with the reactants or the products side by side, and their lowest form can lie well under it. Against 10 measured activation energies of H₂'s reaction with dangling bonds and of the H's loss, with zero-point terms, HSE06 was 0.35 eV off on average (16% of their size). That missed our marks, but beat predicting no change between like cases. The others' mean misses were: HISS 0.36 eV (17%), r²SCAN 0.39 eV (18%). At the Si and Ge of a channel, its barriers counted from H₂ in the gas were on average 0.33 eV too low (21%), and its energies to free an H atom 0.48 eV too high (18%). Some of the measured barriers count from H₂ dissolved in the oxide, which could move that first error by 0.1 eV (6%) either way. Those are all in Si, SiGe, SiC or SiO₂, and no other material's, passivant's or step's energy was checked."}], "members": [{"member": "HF", "note": "In HSE06 and r²SCAN the step between the relaxed ends differs from its name, as Si201–F294 also forms. In HSE06 and r²SCAN the start reacted as it relaxed, so it was relaxed again with Ga137–F294 and H293–H295 held apart, at about a learned potential's distance. It is no minimum, and energies that count from it depend on that distance. In HSE06 and r²SCAN the program warned that the band's barrier is doubtful. In HSE06 and r²SCAN no point of the path is higher than its start, which stands for the top.", "HSE06": 2.45, "HISS": 2.51, "r²SCAN": 2.52, "r²SCAN+rVV10": 2.51, "RPBE": 2.48}, {"member": "H₂", "note": "In HSE06 and r²SCAN the step between the relaxed ends differs from its name, as Si201–H293 also breaks and Si201–H294 also forms.", "HSE06": 0.91, "HISS": 0.82, "r²SCAN": 0.95, "r²SCAN+rVV10": 0.97, "RPBE": 1.04}], "agreement": {"margin": 0.05, "all methods": {"on_each_member's_sign": {"agree": 2, "disagree": 0}, "on_each_pair's_order": {"agree": 1, "disagree": 0}}, "HISS against HSE06": {"on_each_member's_sign": {"agree": 2, "disagree": 0}, "on_each_pair's_order": {"agree": 1, "disagree": 0}, "mean_difference": -0.015, "mean_absolute_difference_as_percent_of_the_mean_size": 4.5, "mean_absolute_difference_in_changes_between_members_as_percent_of_their_mean_size": 9.7}, "r²SCAN against HSE06": {"on_each_member's_sign": {"agree": 2, "disagree": 0}, "on_each_pair's_order": {"agree": 1, "disagree": 0}, "mean_difference": 0.055, "mean_absolute_difference_as_percent_of_the_mean_size": 3.3, "mean_absolute_difference_in_changes_between_members_as_percent_of_their_mean_size": 1.9}, "r²SCAN+rVV10 against HSE06": {"on_each_member's_sign": {"agree": 2, "disagree": 0}, "on_each_pair's_order": {"agree": 1, "disagree": 0}, "mean_difference": 0.06, "mean_absolute_difference_as_percent_of_the_mean_size": 3.6, "mean_absolute_difference_in_changes_between_members_as_percent_of_their_mean_size": 0.0}, "RPBE against HSE06": {"on_each_member's_sign": {"agree": 2, "disagree": 0}, "on_each_pair's_order": {"agree": 1, "disagree": 0}, "mean_difference": 0.08, "mean_absolute_difference_as_percent_of_the_mean_size": 4.8, "mean_absolute_difference_in_changes_between_members_as_percent_of_their_mean_size": 6.5}}}, {"quantity": "the reaction energy, in eV", "methods_and_checks": [{"for": ["HF"], "about": "Plane-wave PAW DFT, with waves that fade out about a cutoff of 510 eV and end at 561, the one k-point (¼, ¼, ¼) and 0.01 eV of Gaussian smearing. A learned potential proposed each route, and r²SCAN and HSE06 each relaxed its ends and its elastic band, unless a member's note says otherwise. The other hybrids are single points on HSE06's path, and the other functionals on r²SCAN's. Each member has its own lowest route, so the partner atoms can differ, as well as what the series changes. A route has a start and an end. Each is this route's own local minimum, with the reactants or the products side by side, and their lowest form can lie well under it. A site alone was relaxed once from the clean stack's structure, with no search for lower forms. Against 10 measured activation energies of H₂'s reaction with dangling bonds and of the H's loss, with zero-point terms, HSE06 was 0.35 eV off on average (16% of their size). That missed our marks, but beat predicting no change between like cases. The others' mean misses were: HISS 0.36 eV (17%), r²SCAN 0.39 eV (18%). At the Si and Ge of a channel, its barriers counted from H₂ in the gas were on average 0.33 eV too low (21%), and its energies to free an H atom 0.48 eV too high (18%). Some of the measured barriers count from H₂ dissolved in the oxide, which could move that first error by 0.1 eV (6%) either way. Those are all in Si, SiGe, SiC or SiO₂, and no other material's, passivant's or step's energy was checked."}, {"for": ["H₂"], "about": "Plane-wave PAW DFT, with waves that fade out about a cutoff of 510 eV and end at 561, the one k-point (¼, ¼, ¼) and 0.01 eV of Gaussian smearing. A learned potential proposed each route, and r²SCAN and HSE06 each relaxed its ends and its elastic band, unless a member's note says otherwise. The other hybrids are single points on HSE06's path, and the other functionals on r²SCAN's. Each member has its own lowest route, so the partner atoms can differ, as well as what the series changes. A route has a start and an end. Each is this route's own local minimum, with the reactants or the products side by side, and their lowest form can lie well under it. Against 10 measured activation energies of H₂'s reaction with dangling bonds and of the H's loss, with zero-point terms, HSE06 was 0.35 eV off on average (16% of their size). That missed our marks, but beat predicting no change between like cases. The others' mean misses were: HISS 0.36 eV (17%), r²SCAN 0.39 eV (18%). At the Si and Ge of a channel, its barriers counted from H₂ in the gas were on average 0.33 eV too low (21%), and its energies to free an H atom 0.48 eV too high (18%). Some of the measured barriers count from H₂ dissolved in the oxide, which could move that first error by 0.1 eV (6%) either way. Those are all in Si, SiGe, SiC or SiO₂, and no other material's, passivant's or step's energy was checked."}], "members": [{"member": "HF", "note": "In HSE06 and r²SCAN the step between the relaxed ends differs from its name, as Si201–F294 also forms. In HSE06 and r²SCAN the start reacted as it relaxed, so it was relaxed again with Ga137–F294 and H293–H295 held apart, at about a learned potential's distance. It is no minimum, and energies that count from it depend on that distance. In HSE06 and r²SCAN the program warned that the band's barrier is doubtful. In HSE06 and r²SCAN no point of the path is higher than its start, which stands for the top.", "HSE06": -2.45, "HISS": -2.51, "r²SCAN": -2.52, "r²SCAN+rVV10": -2.51, "RPBE": -2.48}, {"member": "H₂", "note": "In HSE06 and r²SCAN the step between the relaxed ends differs from its name, as Si201–H293 also breaks and Si201–H294 also forms.", "HSE06": 0.0, "HISS": 0.0, "r²SCAN": 0.0, "r²SCAN+rVV10": 0.0, "RPBE": 0.0}], "agreement": {"margin": 0.05, "all methods": {"on_each_member's_sign": {"agree": 1, "disagree": 0, "too_close_to_tell": 1}, "on_each_pair's_order": {"agree": 1, "disagree": 0}}, "HISS against HSE06": {"on_each_member's_sign": {"agree": 1, "disagree": 0, "too_close_to_tell": 1}, "on_each_pair's_order": {"agree": 1, "disagree": 0}, "mean_difference": -0.03, "mean_absolute_difference_as_percent_of_the_mean_size": 2.4, "mean_absolute_difference_in_changes_between_members_as_percent_of_their_mean_size": 2.4}, "r²SCAN against HSE06": {"on_each_member's_sign": {"agree": 1, "disagree": 0, "too_close_to_tell": 1}, "on_each_pair's_order": {"agree": 1, "disagree": 0}, "mean_difference": -0.035, "mean_absolute_difference_as_percent_of_the_mean_size": 2.9, "mean_absolute_difference_in_changes_between_members_as_percent_of_their_mean_size": 2.9}, "r²SCAN+rVV10 against HSE06": {"on_each_member's_sign": {"agree": 1, "disagree": 0, "too_close_to_tell": 1}, "on_each_pair's_order": {"agree": 1, "disagree": 0}, "mean_difference": -0.03, "mean_absolute_difference_as_percent_of_the_mean_size": 2.4, "mean_absolute_difference_in_changes_between_members_as_percent_of_their_mean_size": 2.4}, "RPBE against HSE06": {"on_each_member's_sign": {"agree": 1, "disagree": 0, "too_close_to_tell": 1}, "on_each_pair's_order": {"agree": 1, "disagree": 0}, "mean_difference": -0.015, "mean_absolute_difference_as_percent_of_the_mean_size": 1.2, "mean_absolute_difference_in_changes_between_members_as_percent_of_their_mean_size": 1.2}}}, {"quantity": "the top's height over the separated reactants, with the site neutral, any molecule in the gas and any carrier at the band edge of Al₀.₂₅Ga₀.₇₅N, in eV", "methods_and_checks": [{"for": ["HF"], "about": "Plane-wave PAW DFT, with waves that fade out about a cutoff of 510 eV and end at 561, the one k-point (¼, ¼, ¼) and 0.01 eV of Gaussian smearing. A learned potential proposed each route, and r²SCAN and HSE06 each relaxed its ends and its elastic band, unless a member's note says otherwise. The other hybrids are single points on HSE06's path, and the other functionals on r²SCAN's. Each member has its own lowest route, so the partner atoms can differ, as well as what the series changes. A route has a start and an end. Each is this route's own local minimum, with the reactants or the products side by side, and their lowest form can lie well under it. A site alone was relaxed once from the clean stack's structure, with no search for lower forms. Against 10 measured activation energies of H₂'s reaction with dangling bonds and of the H's loss, with zero-point terms, HSE06 was 0.35 eV off on average (16% of their size). That missed our marks, but beat predicting no change between like cases. The others' mean misses were: HISS 0.36 eV (17%), r²SCAN 0.39 eV (18%). At the Si and Ge of a channel, its barriers counted from H₂ in the gas were on average 0.33 eV too low (21%), and its energies to free an H atom 0.48 eV too high (18%). Some of the measured barriers count from H₂ dissolved in the oxide, which could move that first error by 0.1 eV (6%) either way. Those are all in Si, SiGe, SiC or SiO₂, and no other material's, passivant's or step's energy was checked."}, {"for": ["H₂"], "about": "Plane-wave PAW DFT, with waves that fade out about a cutoff of 510 eV and end at 561, the one k-point (¼, ¼, ¼) and 0.01 eV of Gaussian smearing. A learned potential proposed each route, and r²SCAN and HSE06 each relaxed its ends and its elastic band, unless a member's note says otherwise. The other hybrids are single points on HSE06's path, and the other functionals on r²SCAN's. Each member has its own lowest route, so the partner atoms can differ, as well as what the series changes. A route has a start and an end. Each is this route's own local minimum, with the reactants or the products side by side, and their lowest form can lie well under it. Against 10 measured activation energies of H₂'s reaction with dangling bonds and of the H's loss, with zero-point terms, HSE06 was 0.35 eV off on average (16% of their size). That missed our marks, but beat predicting no change between like cases. The others' mean misses were: HISS 0.36 eV (17%), r²SCAN 0.39 eV (18%). At the Si and Ge of a channel, its barriers counted from H₂ in the gas were on average 0.33 eV too low (21%), and its energies to free an H atom 0.48 eV too high (18%). Some of the measured barriers count from H₂ dissolved in the oxide, which could move that first error by 0.1 eV (6%) either way. Those are all in Si, SiGe, SiC or SiO₂, and no other material's, passivant's or step's energy was checked."}], "members": [{"member": "HF", "note": "In HSE06 and r²SCAN the step between the relaxed ends differs from its name, as Si201–F294 also forms. In HSE06 and r²SCAN the start reacted as it relaxed, so it was relaxed again with Ga137–F294 and H293–H295 held apart, at about a learned potential's distance. It is no minimum, and energies that count from it depend on that distance. In HSE06 and r²SCAN the program warned that the band's barrier is doubtful. In HSE06 and r²SCAN no point of the path is higher than its start, which stands for the top.", "HSE06": 2.09, "HISS": 2.03, "r²SCAN": 1.87, "r²SCAN+rVV10": 1.67, "RPBE": 2.64}, {"member": "H₂", "note": "In HSE06 and r²SCAN the step between the relaxed ends differs from its name, as Si201–H293 also breaks and Si201–H294 also forms.", "HSE06": 1.77, "HISS": 1.7, "r²SCAN": 1.75, "r²SCAN+rVV10": 1.64, "RPBE": 2.15}], "agreement": {"margin": 0.05, "all methods": {"on_each_member's_sign": {"agree": 2, "disagree": 0}, "on_each_pair's_order": {"agree": 0, "disagree": 0, "too_close_to_tell": 1}}, "HISS against HSE06": {"on_each_member's_sign": {"agree": 2, "disagree": 0}, "on_each_pair's_order": {"agree": 1, "disagree": 0}, "mean_difference": -0.065, "mean_absolute_difference_as_percent_of_the_mean_size": 3.4, "mean_absolute_difference_in_changes_between_members_as_percent_of_their_mean_size": 3.1}, "r²SCAN against HSE06": {"on_each_member's_sign": {"agree": 2, "disagree": 0}, "on_each_pair's_order": {"agree": 1, "disagree": 0}, "mean_difference": -0.12, "mean_absolute_difference_as_percent_of_the_mean_size": 6.2, "mean_absolute_difference_in_changes_between_members_as_percent_of_their_mean_size": 62.5}, "r²SCAN+rVV10 against HSE06": {"on_each_member's_sign": {"agree": 2, "disagree": 0}, "on_each_pair's_order": {"agree": 0, "disagree": 0, "too_close_to_tell": 1}, "mean_difference": -0.275, "mean_absolute_difference_as_percent_of_the_mean_size": 14.2, "mean_absolute_difference_in_changes_between_members_as_percent_of_their_mean_size": 90.6}, "RPBE against HSE06": {"on_each_member's_sign": {"agree": 2, "disagree": 0}, "on_each_pair's_order": {"agree": 1, "disagree": 0}, "mean_difference": 0.465, "mean_absolute_difference_as_percent_of_the_mean_size": 24.1, "mean_absolute_difference_in_changes_between_members_as_percent_of_their_mean_size": 53.1}}}]}